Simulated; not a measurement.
{"formula": "LiVP2O7", "space_group": "P2_1", "property": "phonon spectrum", "method": {"name": "harmonic phonons by finite displacements in r²SCAN+U", "program": "The DFT code for the forces and phonopy 4.13 for the dynamical matrices, with our own scripts for the force constants, their interpolation and the sums", "known_error": "In our tests of r²SCAN on magnetic insulators, mostly with a U, the highest optical frequency at Γ, without any longitudinal shift, was typically 1% from the measured one and at worst 35% (17 crystals), and the entropy, which lacks the spins' part, up to 22% too low (4). Those tests had phonopy's usual interpolation, and not this one, which hasn't been tested against measurement. It's least sure for the softest sound waves, which it can make too stiff or too soft, and so for the displacements, above all in layers, chains or molecules."}, "notes": ["The force constants are from frozen waves at 8 distinct wavevectors, on a superlattice that is at least 9 Å across.", "The LO–TO splitting is from Born charges and ε∞ found by perturbation theory with PBEsol+U, on the crystal as relaxed in PBEsol+U, with a U of 2.4 eV on V, so the longitudinal modes and the highest frequency are less sure than the rest.", "The optical frequencies at Γ are without the shift of the longitudinal modes.", "On a superlattice under 10 Å across the displacements may be off by 5% or more, since it has few of the long waves on which they rest.", "The sums over the modes are given whether or not the crystal survives to each temperature, and leave out anharmonicity, thermal expansion and the spins' part.", "An instability between the calculated wavevectors could be missed, as could a weak one to a uniform strain.", "The Debye temperature is that of a Debye spectrum with the same mean frequency, and can lie far from the usual one, which rests on the sound waves.", "Wavevectors q are in the reciprocal axes of the conventional cell.", "The remaining notes are on the crystal's structure and ground state.", "In our tests on oxides, the gap in r²SCAN with a U missed measured ones by 0.5 eV on average, and was about as often too wide as too narrow.", "r²SCAN+U can choose the wrong magnetic order, or give one to a crystal that really has none."], "values": {"has_imaginary_modes": false, "highest_frequency_cm-1": 1245, "optical_frequencies_at_gamma_cm-1": [98, 108, 136, 164, 164, 174, 182, 189, 197, 209, 216, 228, 238, 252, 266, 274, 277, 290, 307, 326, 327, 336, 352, 354, 362, 381, 384, 399, 404, 421, 428, 434, 452, 461, 473, 509, 510, 533, 539, 546, 549, 567, 572, 587, 610, 617, 636, 758, 781, 934, 934, 1017, 1018, 1038, 1048, 1068, 1077, 1080, 1082, 1094, 1122, 1130, 1225], "highest_longitudinal_frequency_at_gamma_cm-1": 1245, "frequencies_at_zone_boundary_cm-1": {"q = (0, 0, 1/2)": [65, 92, 94, 116, 123, 128, 144, 144, 158, 176, 187, 197, 210, 218, 238, 240, 259, 263, 270, 270, 297, 310, 319, 324, 343, 345, 361, 367, 383, 392, 394, 400, 422, 422, 447, 460, 465, 468, 510, 511, 533, 538, 551, 554, 577, 586, 600, 620, 622, 652, 758, 771, 947, 978, 1020, 1027, 1041, 1048, 1070, 1080, 1082, 1085, 1090, 1132, 1183, 1230], "q = (0, 1/2, 0)": [77, 77, 94, 94, 104, 104, 149, 149, 169, 169, 196, 196, 219, 219, 232, 232, 255, 255, 282, 282, 304, 304, 325, 325, 341, 341, 356, 356, 383, 383, 406, 406, 427, 427, 447, 447, 489, 489, 510, 510, 534, 534, 554, 554, 569, 569, 603, 603, 628, 628, 774, 774, 938, 938, 1020, 1020, 1041, 1041, 1076, 1076, 1087, 1087, 1114, 1114, 1221, 1221], "q = (1/2, 0, 0)": [83, 89, 108, 134, 144, 160, 160, 167, 171, 195, 202, 213, 224, 232, 239, 242, 249, 255, 265, 278, 294, 304, 312, 314, 323, 349, 350, 369, 376, 378, 391, 396, 409, 411, 442, 447, 458, 465, 507, 507, 538, 551, 557, 559, 586, 595, 603, 606, 632, 632, 759, 765, 922, 929, 1024, 1029, 1044, 1053, 1076, 1084, 1093, 1107, 1116, 1131, 1209, 1214], "q = (1/2, 1/2, 1/2)": [83, 83, 133, 133, 137, 137, 168, 168, 187, 187, 199, 199, 225, 225, 236, 236, 259, 259, 273, 273, 306, 306, 323, 323, 331, 331, 354, 354, 374, 374, 394, 394, 423, 423, 443, 443, 462, 462, 505, 505, 535, 535, 560, 560, 573, 573, 607, 607, 633, 633, 770, 770, 926, 926, 1023, 1023, 1050, 1050, 1076, 1076, 1099, 1099, 1117, 1117, 1219, 1219], "q = (0, 1/2, 1/2)": [83, 83, 99, 99, 113, 113, 160, 160, 168, 168, 186, 186, 212, 212, 242, 242, 254, 254, 290, 290, 311, 311, 317, 317, 345, 345, 358, 358, 376, 376, 399, 399, 425, 425, 438, 438, 476, 476, 507, 507, 545, 545, 550, 550, 579, 579, 604, 604, 639, 639, 764, 764, 954, 954, 1023, 1023, 1049, 1049, 1076, 1076, 1084, 1084, 1110, 1110, 1210, 1210], "q = (1/2, 0, 1/2)": [85, 106, 117, 124, 130, 146, 152, 170, 178, 188, 202, 202, 214, 216, 239, 243, 259, 259, 283, 292, 296, 303, 312, 318, 331, 332, 358, 360, 376, 382, 391, 401, 413, 428, 439, 455, 458, 466, 501, 509, 527, 534, 555, 560, 572, 576, 603, 615, 628, 636, 769, 770, 920, 930, 1022, 1023, 1044, 1059, 1074, 1078, 1101, 1104, 1107, 1133, 1183, 1245], "q = (1/2, 1/2, 0)": [101, 101, 124, 124, 132, 132, 163, 163, 178, 178, 207, 207, 230, 230, 245, 245, 262, 262, 273, 273, 294, 294, 318, 318, 340, 340, 354, 354, 379, 379, 389, 389, 412, 412, 440, 440, 456, 456, 513, 513, 543, 543, 557, 557, 587, 587, 611, 611, 628, 628, 763, 763, 926, 926, 1026, 1026, 1049, 1049, 1074, 1074, 1104, 1104, 1126, 1126, 1211, 1211]}, "dispersion_cm-1": {"(ζ, 0, 0)": {"ζ = 0": [0, 0, 0, 98, 109, 136, 164, 164, 174, 182, 189, 198, 209, 220, 228, 238, 252, 266, 277, 281, 290, 310, 326, 335, 336, 352, 357, 381, 382, 399, 404, 410, 427, 428, 440, 452, 461, 473, 509, 510, 535, 539, 549, 555, 567, 584, 587, 617, 622, 646, 758, 781, 934, 945, 1018, 1022, 1037, 1053, 1068, 1078, 1082, 1094, 1122, 1130, 1201, 1225], "ζ = 1/4*": [61, 77, 106, 114, 124, 147, 152, 159, 177, 182, 190, 206, 218, 225, 231, 235, 250, 265, 272, 290, 294, 306, 318, 325, 338, 346, 365, 374, 378, 381, 390, 410, 415, 419, 438, 452, 459, 461, 504, 510, 537, 542, 553, 562, 575, 590, 594, 622, 624, 637, 756, 774, 926, 938, 1022, 1025, 1043, 1055, 1069, 1080, 1091, 1102, 1119, 1130, 1207, 1215], "ζ = 1/2": [83, 89, 108, 134, 144, 160, 160, 167, 171, 195, 202, 213, 224, 232, 239, 242, 249, 255, 265, 278, 294, 304, 312, 314, 323, 349, 350, 369, 376, 378, 391, 396, 409, 411, 442, 447, 458, 465, 507, 507, 538, 551, 557, 559, 586, 595, 603, 606, 632, 632, 759, 765, 922, 929, 1024, 1029, 1044, 1053, 1076, 1084, 1093, 1107, 1116, 1131, 1209, 1214]}, "(0, ζ, 0)": {"ζ = 0": [0, 0, 0, 99, 108, 137, 164, 164, 174, 183, 190, 197, 209, 216, 228, 238, 255, 266, 274, 280, 290, 307, 326, 327, 337, 354, 354, 363, 382, 384, 399, 420, 421, 434, 437, 456, 473, 495, 509, 513, 533, 542, 546, 549, 567, 572, 596, 610, 619, 636, 766, 781, 934, 943, 1017, 1020, 1038, 1048, 1073, 1077, 1080, 1093, 1106, 1122, 1213, 1225], "ζ = 1/4*": [42, 52, 61, 98, 108, 127, 152, 161, 171, 178, 194, 197, 209, 216, 233, 240, 253, 263, 269, 292, 292, 305, 325, 328, 339, 347, 354, 361, 383, 383, 401, 415, 423, 434, 439, 453, 478, 494, 509, 513, 533, 539, 550, 552, 568, 571, 598, 608, 622, 634, 769, 779, 935, 941, 1018, 1020, 1038, 1046, 1074, 1077, 1082, 1091, 1109, 1120, 1216, 1224], "ζ = 1/2": [77, 77, 94, 94, 104, 104, 149, 149, 169, 169, 196, 196, 219, 219, 232, 232, 255, 255, 282, 282, 304, 304, 325, 325, 341, 341, 356, 356, 383, 383, 406, 406, 427, 427, 447, 447, 489, 489, 510, 510, 534, 534, 554, 554, 569, 569, 603, 603, 628, 628, 774, 774, 938, 938, 1020, 1020, 1041, 1041, 1076, 1076, 1087, 1087, 1114, 1114, 1221, 1221]}, "(0, 0, ζ)": {"ζ = 0": [0, 0, 0, 98, 108, 136, 164, 164, 175, 182, 189, 197, 209, 217, 229, 238, 252, 266, 277, 281, 299, 308, 326, 329, 336, 352, 355, 373, 381, 396, 399, 404, 425, 428, 435, 452, 461, 473, 509, 510, 539, 539, 549, 556, 567, 586, 587, 617, 633, 650, 758, 781, 934, 983, 1018, 1018, 1037, 1054, 1068, 1078, 1082, 1088, 1094, 1130, 1175, 1236], "ζ = 1/4*": [41, 57, 81, 103, 114, 133, 140, 163, 168, 181, 194, 199, 203, 219, 229, 244, 254, 263, 269, 282, 295, 311, 318, 334, 339, 346, 355, 371, 387, 390, 398, 401, 421, 426, 442, 459, 460, 471, 507, 510, 534, 541, 550, 556, 572, 586, 592, 617, 628, 651, 758, 775, 941, 980, 1019, 1022, 1039, 1052, 1069, 1078, 1082, 1087, 1092, 1131, 1179, 1233], "ζ = 1/2": [65, 92, 94, 116, 123, 128, 144, 144, 158, 176, 187, 197, 210, 218, 238, 240, 259, 263, 270, 270, 297, 310, 319, 324, 343, 345, 361, 367, 383, 392, 394, 400, 422, 422, 447, 460, 465, 468, 510, 511, 533, 538, 551, 554, 577, 586, 600, 620, 622, 652, 758, 771, 947, 978, 1020, 1027, 1041, 1048, 1070, 1080, 1082, 1085, 1090, 1132, 1183, 1230]}}, "density_of_states": {"bin_width_cm-1": 100, "percent_of_modes": [3, 14, 14, 16, 10, 13, 6, 3, 0, 3, 11, 4, 2]}, "mean_frequency_cm-1": 514, "mean_frequency_by_element_cm-1": {"Li": 362, "V": 301, "P": 645, "O": 529}, "debye_temperature_of_the_mean_frequency_K": 987, "widest_gap_cm-1": 139, "branch_groups": [{"branches": 40, "range_cm-1": [0, 513], "kinetic_energy_percent": {"O": 61, "Li": 14, "V": 14, "P": 12}}, {"branches": 10, "range_cm-1": [527, 660], "kinetic_energy_percent": {"O": 69, "P": 23}}, {"branches": 2, "range_cm-1": [755, 781], "kinetic_energy_percent": {"O": 51, "P": 48}}, {"branches": 2, "range_cm-1": [920, 983], "kinetic_energy_percent": {"O": 78, "P": 22}}, {"branches": 2, "range_cm-1": [1016, 1029], "kinetic_energy_percent": {"O": 93}}, {"branches": 8, "range_cm-1": [1036, 1135], "kinetic_energy_percent": {"O": 65, "P": 35}}, {"branches": 2, "range_cm-1": [1166, 1245], "kinetic_energy_percent": {"O": 60, "P": 40}}], "zero_point_energy_meV_per_atom": 95.7, "vibrational_free_energy_meV_per_atom": {"50 K": 96, "100 K": 95, "200 K": 89, "298 K": 77, "600 K": 10, "1000 K": -129}, "vibrational_entropy_J_per_K_mol_atoms": {"50 K": 0.6, "100 K": 2.9, "200 K": 8.8, "298 K": 14.3, "600 K": 27.4, "1000 K": 39.0}, "isochoric_heat_capacity_J_per_K_mol_atoms": {"50 K": 1.6, "100 K": 5.4, "200 K": 11.8, "298 K": 15.8, "600 K": 21.4, "1000 K": 23.5}, "isochoric_specific_heat_at_298_K_J_per_g_K": 0.749, "mean_on_site_force_constant_N_per_m": {"Li": 59, "V": 336, "P": 1016, "O": 371}, "rms_displacement_along_one_axis_at_298_K_Å": {"Li": 0.119, "V": 0.067, "P": 0.069, "O": 0.092}, "rms_displacement_along_one_axis_at_0_K_Å": {"Li": 0.087, "V": 0.038, "P": 0.04, "O": 0.057}, "rms_displacement_by_axis_at_298_K_Å": {"Li": {"a": 0.123, "b": 0.11, "c": 0.121}, "V": {"a": 0.066, "b": 0.065, "c": 0.068}, "P": {"a": 0.067, "b": 0.07, "c": 0.068}, "O": {"a": 0.093, "b": 0.088, "c": 0.095}}}, "structure": {"cell": {"a": 4.819, "b": 8.16, "c": 6.989, "beta": 108.83}, "sites": [["Li", "2a", 0.1733, 0, 0.1685], ["V", "2a", 0.2143, 0.359, 0.2275], ["P", "2a", 0.213, 0.0733, 0.5853], ["P", "2a", 0.4025, 0.6798, 0.0244], ["O", "2a", 0.0506, 0.5345, 0.3505], ["O", "2a", 0.1341, 0.1586, 0.3827], ["O", "2a", 0.1885, 0.8229, 0.9809], ["O", "2a", 0.2477, 0.516, 0.0072], ["O", "2a", 0.3898, 0.1819, 0.0999], ["O", "2a", 0.3997, 0.9216, 0.5888], ["O", "2a", 0.4058, 0.2064, 0.7439]], "relaxed_in": "r²SCAN+U (U = 1 eV on V)", "starting_structure": "a calculated one from the Materials Project"}, "ground_state": {"method": "r²SCAN+U", "program": "dft", "energy_above_hull_meV_per_atom": 0, "magnetic_order": "ferromagnetic"}, "notes_on_the_results": {"notes": ["For the interpolation, each force constant, apart from the dipoles' part, which is summed by Ewald's method, is shared among its pair's periodic images, with weights that fall as the seventh power of their distance, and the shares are then adjusted to meet Born and Huang's conditions of rotational invariance and zero stress. That leaves the modes at the superlattice's own wavevectors as they were calculated.", "The zone's boundary is listed only where a wave doubles the cell. The softest mode there has 52% of its kinetic energy on O, 27% on P and 18% on V, and moves the atoms mostly along a. O moves furthest.", "The forces are those of its calculated ferromagnetic order at 0 K.", "The dispersion's lines are in the reciprocal axes of the conventional cell, and run from Γ up to the wave that doubles the primitive cell. A point with * is interpolated, which is least sure for the lowest branches, and can make a real mode imaginary, or an imaginary one real. At ζ = 0 the longitudinal modes have their shift for that direction. On a superlattice under 10 Å across, a low mode with * can be off by half or more, as one was in our test of HfVGe."]}, "run_times": {"this_property": ["r²SCAN+U single point, 303 runs (spin-polarised): from 20 s (22 atoms, 96 k-points) to 4.9 min (44 atoms, 48 k-points) on 16 vCPUs (AMD EPYC), summing to 5.8 h.", "PBEsol+U single point, 4 runs (22 atoms, spin-polarised): from 11 s (20 k-points, light settings) to 24 s (40 k-points) on 4 vCPUs (AMD EPYC), summing to 64 s.", "PBEsol+U single point (22 atoms, 144 k-points, spin-polarised): 24 s on 16 vCPUs (AMD EPYC).", "PBEsol+U search for the lowest filling of the orbitals, 2 runs (22 atoms, 12 k-points, spin-polarised, light settings): 11 to 90 s each on 4 vCPUs.", "PBEsol+U relaxation (22 atoms, 40 k-points, spin-polarised, 6 steps): 18 s on 16 vCPUs (AMD EPYC).", "PBEsol+U single point with band energies, 3 runs (22 atoms, 144 k-points, spin-polarised): from 25 s (bands at 11 k-points) to 41 s (bands at 110 k-points) on 16 vCPUs (AMD EPYC), summing to 95 s.", "PBEsol+U DFPT permittivity and Born charges with their ground state (22 atoms, 60 k-points, further k-points of its own for the field's response, spin-polarised): 65 s on 16 vCPUs (AMD EPYC).", "phonopy, phonon spectrum and thermal properties from given force constants (22 atoms): 9 s on 4 vCPUs (AMD EPYC).", "phonopy, phonon spectrum and thermal properties from given force constants (22 atoms): 54 s on 1 vCPU (Intel Xeon).", "phonopy, phonon density of states from given force constants (22 atoms): 16 s on 1 vCPU (Intel Xeon).", "phonopy, phonon dispersion from given force constants (22 atoms): 1 s on 1 vCPU (Intel Xeon).", "Together these used 94 vCPU-hours."]}}